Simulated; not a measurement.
{"formula": "NbSbF10", "space_group": "P-1", "property": "Seebeck coefficient against doping and temperature", "of": {"carriers": "electrons"}, "method": {"name": "Boltzmann equation at a constant relaxation time, on r²SCAN's bands with spin–orbit coupling and without rVV10", "program": "The DFT code and BoltzTraP2 26.3.1", "known_error": "In our only tests with gaps over 1 eV in r²SCAN, on three oxides and TiCoSb, whose gaps reach 2.2 eV, it fell short of all 14 measured coefficients, typically by a third. Our checks add no k-points between the lines that a note describes, so a value can occasionally be off by several times what they show, above all where many bands cross near an edge, as in a supercell."}, "notes": ["Each mass is that of one parabolic band with as many electrons and the same conductivity or Seebeck coefficient.", "While one sign of carrier conducts, the coefficient depends on how the relaxation time changes with energy, and not on its length. The second set of values has scattering in proportion to the density of states, which in doped crystals missed measurements by more, nearly always falling short, and sometimes had the wrong sign.", "The highest power factor is sought among the dopings of 10¹⁷ to 10²¹ per cm³ that give the coefficient the carriers' own sign, and leave the Fermi level within 0.5 eV of the gap.", "Doping only moves the Fermi level in the static crystal's bands, which is crude at 10²¹ per cm³. Phonon drag and polarons are left out, and whether the crystal can be so doped or so heated isn't calculated.", "The remaining notes are on the crystal's structure and ground state.", "The gap of a halide in r²SCAN+rVV10 is typically 25 to 35% too narrow, by our tests."], "caution": "Some of these results are doubtful; see the notes after them.", "values": {"net_doping_per_cm3": [1e+18, 1e+19, 1e+20, 1e+21], "seebeck_coefficient_microvolt_per_K": {"300 K": [-774, -575, -376, -176], "600 K": [-794, -596, -397, -192], "900 K": [-801, -602, -403, -198]}, "seebeck_coefficient_with_scattering_by_density_of_states_microvolt_per_K": {"300 K": [-731, -532, -334, -138], "600 K": [-775, -577, -378, -174], "900 K": [-789, -591, -392, -188]}, "seebeck_coefficient_by_axis_microvolt_per_K": {"best conducting": {"300 K": [-781, -582, -384, -182], "600 K": [-797, -599, -400, -195], "900 K": [-802, -603, -404, -199]}, "second": {"300 K": [-749, -551, -352, -154], "600 K": [-784, -585, -386, -182], "900 K": [-794, -595, -396, -192]}, "third": {"300 K": [-724, -525, -327, -127], "600 K": [-769, -571, -372, -168], "900 K": [-797, -599, -400, -199]}}, "conductivity_over_relaxation_time_1e18_per_ohm_m_s": {"300 K": [0.00081, 0.0081, 0.08, 0.7], "600 K": [0.0004, 0.004, 0.04, 0.36], "900 K": [0.00026, 0.0026, 0.026, 0.23]}, "conductivity_over_relaxation_time_by_axis_1e18_per_ohm_m_s": {"best conducting": {"300 K": [0.002, 0.02, 0.19, 1.7], "600 K": [0.001, 0.01, 0.099, 0.9], "900 K": [0.00066, 0.0066, 0.065, 0.6]}, "second": {"300 K": [0.00036, 0.0036, 0.035, 0.29], "600 K": [0.00016, 0.0015, 0.015, 0.13], "900 K": [9.7e-05, 0.00097, 0.0096, 0.086]}, "third": {"300 K": [0.00011, 0.0011, 0.011, 0.081], "600 K": [4.1e-05, 0.00041, 0.004, 0.034], "900 K": [2.5e-05, 0.00025, 0.0024, 0.022]}}, "fermi_level_above_the_conduction_band_bottom_eV": {"300 K": [-0.19, -0.13, -0.07, -0.01], "600 K": [-0.43, -0.31, -0.19, -0.06], "900 K": [-0.67, -0.49, -0.31, -0.13]}, "conductivity_mass_in_electron_masses": {"300 K": [35, 35, 35, 40], "600 K": [71, 71, 71, 79], "900 K": [110, 110, 110, 120]}, "seebeck_mass_in_electron_masses": {"300 K": [8.7, 8.7, 8.7, 7.8], "600 K": [5.1, 5.1, 5.1, 4.5], "900 K": [3.6, 3.6, 3.6, 3.2]}, "highest_power_factor_over_relaxation_time_1e10_W_per_m_K2_s": {"300 K": 2.2, "600 K": 1.3, "900 K": 0.93}, "doping_at_that_power_factor_per_cm3": {"300 K": 8e+20, "600 K": 9e+20, "900 K": 9e+20}, "seebeck_coefficient_at_that_power_factor_microvolt_per_K": {"300 K": -196, "600 K": -203, "900 K": -206}, "gap_of_these_bands_eV": 5.45}, "structure": {"cell": {"a": 5.526, "b": 7.082, "c": 9.167, "alpha": 87.46, "beta": 74.67, "gamma": 79.64}, "sites": [["Nb", "2i", 0.1698, 0.3587, 0.2123], ["Sb", "2i", 0.4712, 0.2316, 0.6876], ["F", "2i", -0.0309, 0.8172, 0.8606], ["F", "2i", 0.0438, 0.3345, 0.4171], ["F", "2i", 0.2099, 0.4644, 0.7411], ["F", "2i", 0.2018, 0.5356, 0.0567], ["F", "2i", 0.2139, 0.0955, 0.6862], ["F", "2i", 0.258, 0.975, 0.3566], ["F", "2i", 0.2931, 0.5946, 0.3039], ["F", "2i", 0.4352, 0.197, 0.8955], ["F", "2i", 0.4837, 0.7017, 0.5154], ["F", "2i", 0.501, 0.2432, 0.1794]], "relaxed_in": "r²SCAN+rVV10", "starting_structure": "a measured one from the Crystallography Open Database"}, "ground_state": {"method": "r²SCAN+rVV10", "program": "dft", "energy_above_hull_meV_per_atom": 0, "magnetic_order": "none"}, "notes_on_the_results": {"notes": ["The electrons are so heavy that they may hop rather than move in bands, which the calculation assumes.", "The bands have a gap of 5.45 eV, against a gap of 5.46 eV without spin–orbit coupling.", "Within 0.3 eV of their bottom, the conduction bands have minima at Γ (one valley) and at the zone-boundary point k = (0, 0, 0.5) (one valley, 0.03 eV higher). Here k is in the reciprocal axes of the conventional cell. Valleys with a barrier of under 15 meV between them count as one. Where two bands cross, the interpolation can make the crossing look like a valley.", "The sums count the calculated bands' states within 1.2 eV of the band edges, with BoltzTraP2's limit on the Fermi function's argument (fd._FD_XMAX) set to 60. For the second set, our script finds the mean squared velocity at each energy in bins of 0.005 meV, on up to eight randomly shifted k-meshes.", "BoltzTraP2 interpolated the bands from 281 k-points that symmetry leaves distinct, and misses further points near the edges by about 1 meV. The crystal's lattice planes lie up to 8.8 Å apart, so each k-point near a band edge was put on a line of 16 across the zone, at right angles to those planes. As a check, the sums were repeated with lines of half as many, and with a Fourier series that is smoother from one line to the next, each time with other random shifts. That changes the given tables of Seebeck coefficients and conductivities by 1% or less, with a coefficient's size taken as at least 86 μV/K and at most 500.", "The values without an axis are for grains of all orientations side by side. In so low a symmetry the axes are the conductivity's principal ones, which are found anew at each doping and temperature. It can conduct under 5% as well along the third as it does at best, so the coefficient there is of little use.", "The remaining notes are on the crystal's structure and ground state.", "The crystal's relaxation moved far from the starting structure.", "Its volume ends 10% smaller than in the measured structure from which it began. The calculation leaves out thermal and zero-point expansion."]}, "run_times": {"this_property": ["r²SCAN single point (24 atoms, 32 k-points): 12 s on 4 vCPUs (AMD EPYC).", "r²SCAN single point (24 atoms, 140 k-points): 16 s on 16 vCPUs (AMD EPYC).", "r²SCAN single point with band energies, 2 runs (24 atoms, 32 k-points): 7 s (bands at 7 k-points) and 14 s (bands at 130 k-points) on 16 vCPUs (AMD EPYC).", "r²SCAN+SOC single point with band energies, 2 runs (24 atoms, 32 k-points): 32 s (bands at 28 k-points) and 46 s (bands at 71 k-points) on 16 vCPUs (AMD EPYC).", "r²SCAN+SOC single point with band energies, 2 runs (24 atoms, 32 k-points, bands at 108 k-points): 64 to 78 s each on 16 vCPUs (Intel Xeon).", "BoltzTraP2, band interpolation and Boltzmann transport, 3 runs (24 atoms, 33 bands): from 20 s (141 irreducible k-points) to 32 s (281 irreducible k-points) on 4 vCPUs (AMD EPYC), summing to 82 s.", "BoltzTraP2, band interpolation and search for valleys (24 atoms, 33 bands, 71 irreducible k-points): 2 s on 4 vCPUs (AMD EPYC).", "Together these used 75 vCPU-minutes."]}}